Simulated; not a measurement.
{"formula": "FeRu2Rh9", "space_group": "P4/mmm", "property": "magnetocrystalline anisotropy and orbital moments", "method": {"name": "r²SCAN with spin–orbit coupling, in the projected form, by second variation, summed by tetrahedra", "program": "dft", "known_error": "On 20 ferromagnetic metals in our tests, given their measured structures and orders, it had the measured easy direction for 16 and the anisotropy constant within a factor of two for 10, but another order can reverse its sign. r²SCAN has no unique form for spins that can tilt. On 60 random magnets with small cells, in the DFT code but with smearing, older PAW data and coarser k-meshes, the spin–orbit part in its multicollinear form, which we trust less, differed from the projected form's by a median of 21%, and had the other sign for 6. In the projected form, second variation came within 10% of self-consistent runs for 56 of the 58 of those that had both."}, "notes": ["In the calculated order, spins are opposed in half of the Fe–Fe pairs at 3.78 Å and in all at 5.35 Å. The real crystal's pattern can be another.", "The anisotropy is for 0 K, and includes the dipolar energy. We haven't tested the orbital moments against measurements.", "An element's sites are numbered as they come in the structure.", "The remaining notes are on the crystal's structure and ground state.", "r²SCAN puts the magnetic metals Cr, Fe and Co too low in energy beside many of their compounds, so one that has been made can seem unstable, most of all where that element is among its competing phases.", "r²SCAN can give a metal moments that are too large, or that the real one lacks, and can choose the wrong order."], "values": {"anisotropy_constant_MJ_per_m3": 0.19, "anisotropy_energy_meV_per_magnetic_atom": 0.2, "easy_axis": "a", "hard_axis": "c", "direction_is_clear_of_the_k_point_error": true, "orbital_moments_μB": {"spins along a": {"Fe": 0.062, "Ru": 0.013, "Rh2": 0.009}, "spins along b": {"Fe": 0.067, "Ru": 0.002, "Rh2": 0.011}}}, "structure": {"cell": {"a": 3.784, "c": 11.403}, "sites": [["Fe", "1a", 0, 0, 0], ["Ru", "2g", 0, 0, 0.3303], ["Rh", "1c", 0.5, 0.5, 0], ["Rh", "2e", 0, 0.5, 0.5], ["Rh", "2h", 0.5, 0.5, 0.3346], ["Rh", "4i", 0, 0.5, 0.1675]], "relaxed_in": "r²SCAN", "starting_structure": "a calculated one from the Alexandria database"}, "ground_state": {"method": "r²SCAN", "program": "dft", "energy_above_hull_meV_per_atom": 33, "magnetic_order": "antiferromagnetic"}, "notes_on_the_results": {"notes": ["Spin–orbit coupling is added to the collinear state by second variation. In r²SCAN the spin moments within atomic spheres are Fe ±3.40; Ru ±0.11; Rh2 ±0.08 and 0.00; Rh4 ±0.06 and 0.00 μB.", "The easiest direction is a. Spins along b cost 0.198 meV per magnetic atom more, and along c, the hardest, 0.366. The barrier between the first two is K = 0.194 MJ/m³, to within about 0.042 from the k-points and how they are summed. The order has less symmetry than the crystal, and this is for the domain whose spins are reversed by the shortest step along b and kept by that along a.", "In meV per magnetic atom, the energy along b less that along a is made of +0.172 from spin–orbit coupling in second variation with smearing, −0.034 from removing the smearing and +0.060 from the dipolar fields between the atoms (without a sample's shape). Half the change in each element's spin–orbit energy is Fe −0.071, Ru −0.069, Rh +0.291. That splits what two elements cause together equally between them, and would add up to the first part if second order were exact.", "Orbital moments are means over a site's atoms, projected on orthogonalised (Löwdin) atomic orbitals, in second variation, and positive where parallel to the atom's spin.", "The dipolar part is summed over the spin density of the run without spin–orbit coupling. It leaves out each atom's field on itself, taking an atom to be all the points that lie nearest to it.", "In its projected form, r²SCAN sees the spin density only along the direction that is being tested, so a tilt of the spins away from that direction has no exchange field.", "The finest k-mesh has 1,296 points. The directions' energies are summed on it by tetrahedra, which have no smearing but converge more slowly with the k-mesh. The density, the spin and orbital moments and the elements' shares have a Gaussian smearing of 0.1 eV. The PAW data and the cutoff, of 561 eV, are the defaults of the DFT code."]}, "run_times": {"this_property": ["r²SCAN single point (24 atoms, 162 k-points, spin-polarised): 35 s on 16 vCPUs (Intel Xeon).", "NumPy and SciPy, dipolar sum over the spin density: 8 s on 16 vCPUs (Intel Xeon).", "r²SCAN single point with force-theorem magnetic anisotropy, continued from the converged state (24 atoms, 162 k-points, 1,296-point k-mesh for the non-self-consistent bands, spin-polarised): 8.9 min on 16 vCPUs (Intel Xeon).", "Together these used 2.6 vCPU-hours."]}}